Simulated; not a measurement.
{"formula": "Ra3CoTa2O9", "space_group": "P-3m1", "property": "refractive index and optical absorption", "method": {"name": "r²SCAN+U by independent particles, moved to HSE06's gap, without excitons, local fields, phonons or spin–orbit coupling", "program": "dft", "known_error": "We have no test on magnets, and in our tests on 54 other crystals with direct gaps over 1.2 eV, it missed the refractive index measured below the gap by 3% on average."}, "notes": ["In a magnet one shift for all transitions is crude, and those within an ion's own shell, which colour many such crystals, are missing.", "The onsets share the error of HSE06's gap. In our tests on 44 magnetic insulators of 3d metals, HSE06 missed the measured gap, mostly an edge of absorption, by 0.7 eV on average, and was usually too wide.", "The remaining notes are on the crystal's structure and ground state.", "Nearly all the compounds of Ra from which the hull is built are copies of like elements' compounds, so a missing competing phase is likelier than usual.", "In our tests on oxides, the gap in r²SCAN with a U missed measured ones by 0.5 eV on average, and was about as often too wide as too narrow.", "r²SCAN+U can choose the wrong magnetic order, or give one to a crystal that really has none."], "caution": "Some of these results are doubtful; see the notes after them.", "values": {"refractive_index_at_long_wavelengths": 2.09, "electronic_permittivity": 4.36, "refractive_index_at_589_nm": 2.13, "refractive_index_at_589_nm_by_polarisation": {"across c": 2.14, "along c": 2.12}, "birefringence_at_long_wavelengths": 0.014, "birefringence_at_589_nm": 0.015, "abbe_number": 35, "onset_of_direct_absorption_at_1_per_μm_eV": 4.48, "onset_above_band_gap_eV": 0.46, "onset_of_direct_absorption_at_10_per_μm_eV": 5.3, "direct_absorption_at_589_nm_per_μm": 0, "efficiency_of_an_ideal_solar_cell_0.5_μm_thick_by_direct_absorption_percent": 0.0}, "structure": {"cell": {"a": 5.859, "c": 7.212}, "sites": [["Ra", "1a", 0, 0, 0], ["Ra", "2d", "1/3", "2/3", 0.338], ["Co", "1b", 0, 0, 0.5], ["Ta", "2d", "1/3", "2/3", 0.8256], ["O", "3e", 0.5, 0, 0], ["O", "6i", 0.1741, 0.8259, 0.6783]], "relaxed_in": "r²SCAN+U (U = 2.3 eV on Co)", "starting_structure": "a guess, made by putting other elements into another crystal's structure, with its cell estimated from like compounds, by learned potentials and a fit to DFT's volumes"}, "ground_state": {"method": "r²SCAN+U", "program": "dft", "energy_above_hull_meV_per_atom": 0, "magnetic_order": "antiferromagnetic", "kind_of_order_is_decided_in_this_method": false}, "notes_on_the_results": {"notes": ["Every transition is moved up by 1.07 eV, which makes the least direct gap 4.24 eV, as in HSE06. The band gap in HSE06 is 4.01 eV, and without phonons nothing is absorbed between the two.", "The transition across r²SCAN+U's least direct gap is forbidden or nearly so: its Kane energy 2|p|²/m is under 0.01 eV. The first transition at that point whose mean Kane energy is 1 eV or more lies 1.34 eV higher.", "Some polarisation reaches 1 per μm at 4.45 eV, and at 4.82 eV all of them do, a spread of 0.37 eV. By axis, it is first reached at 4.47 eV across c and 4.48 eV along c.", "Up to 11 eV, the mean ε₂, smoothed by 0.1 eV, has peaks of 5.6 at 7.3 eV and 5.1 at 10.2 eV.", "The order of its spins splits polarisations that the given structure makes alike, so the spread of the onsets is unsure, and the birefringence may owe something to that order.", "The remaining notes are on the crystal's structure and ground state.", "The magnetic order is undecided, since the lowest states are too close to rank with confidence.", "The gap depends on the order: in r²SCAN+U and on the same k-points, another state, with a net moment of 3.0 μB per formula unit, has a gap that is 0.28 eV narrower."]}, "run_times": {"this_property": ["HSE06 single point with band energies (30 atoms, 12 k-points, bands at 3 k-points, spin-polarised): 40 s on 32 vCPUs (AMD EPYC).", "r²SCAN+U single point with independent-particle optics, 2 runs (30 atoms, 120 k-points, spin-polarised): 1.8 min (1 k-point for the optics, 108 empty bands) and 2.9 h (151 empty bands, k·p interpolation between the k-points) on 16 vCPUs (Intel Xeon).", "Together these used 47 vCPU-hours."]}}